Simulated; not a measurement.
{"formula": "Sr2PtN2", "space_group": "I4/mmm", "property": "band gap and magnetic moments under pressure", "method": {"name": "r²SCAN, from cells of slightly less and more volume with the shape and atoms relaxed, at 0 K", "program": "dft", "known_error": "In our tests of r²SCAN on nine mostly stiff crystals without moments, the gap's dE/d ln V was on average 1.0 eV from the measured one and its dE/dP 7 meV per GPa, though a soft crystal's error per GPa can be many times that, and those tests say nothing of a magnet's slopes."}, "notes": ["The remaining notes are on the crystal's structure and ground state.", "The ground state's two gaps alone don't show whether spin–orbit coupling has inverted the bands.", "The magnetic orders were compared without spin–orbit coupling, which is strong on Pt, and can change which is lowest.", "r²SCAN can choose the wrong magnetic order, or give one to a crystal that really has none."], "caution": "Some of these results are doubtful; see the notes after them.", "values": {"gap_slope_with_pressure_meV_per_GPa": -11.4, "gap_slope_with_log_volume_eV": 0.87, "least_direct_gap_slope_with_log_volume_eV": 0.73, "log_moment_slope_with_log_volume": 0.22, "hydrostatic_bulk_modulus_GPa": 76.1}, "structure": {"cell": {"a": 3.858, "c": 12.815}, "sites": [["Sr", "4e", 0, 0, 0.3516], ["Pt", "2a", 0, 0, 0], ["N", "4e", 0, 0, 0.1493]], "relaxed_in": "r²SCAN", "starting_structure": "a calculated one from the Materials Project"}, "ground_state": {"method": "r²SCAN", "program": "dft", "energy_above_hull_meV_per_atom": 5, "band_gap_eV": 0.35, "band_gap_with_spin_orbit_eV": 0.26, "magnetic_order": "antiferromagnetic"}, "notes_on_the_results": {"notes": ["With 1% less and more volume (steps of 0.01 in ln V), and the shape and atoms relaxed, in the same magnetic order, the pressure changes by +0.78 and −0.74 GPa, which is a bulk modulus of 76.1 GPa. Each 1% of volume changes a by 0.40% and c by 0.20%.", "The r²SCAN gap changes by −9 meV when squeezed and by +9 meV when stretched, so dE/d ln V is 0.87 eV and dE/dP is −11.4 meV per GPa.", "The least direct gap changes by −7 meV when squeezed and by +7 meV when stretched, so its dE/d ln V is 0.73 eV and its dE/dP is −9.6 meV per GPa.", "The integral of the spin density's size, which is 0.41 μB per atom, changes by −0.22% when squeezed and by +0.21% when stretched, so d ln m/d ln V is 0.22.", "A slope of under 1 eV in the volume is within the method's error, so even its sign is unsure.", "Spin–orbit coupling may invert the bands, and these values, which leave it out, could then be far off.", "The remaining notes are on the crystal's structure and ground state.", "Without a U, the gap in r²SCAN of a compound with moments on an open d shell can be several times too narrow."]}, "run_times": {"this_property": ["r²SCAN relaxation in a fixed cell, 6 runs (10 atoms, 200 k-points, spin-polarised): from 11 s (1 step) to 40 s (4 steps) on 16 vCPUs, summing to 2.5 min.", "r²SCAN single point with band energies, 3 runs (10 atoms, 200 k-points, bands at 47 k-points, spin-polarised): 11 to 15 s each on 16 vCPUs, summing to 37 s.", "Together these used 51 vCPU-minutes."]}}